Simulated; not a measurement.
{"formula": "La2Mg4PdAu", "space_group": "Amm2", "property": "optical response and colour of a metal", "method": {"name": "r²SCAN", "program": "dft", "known_error": "In our tests on 21 metals, its reflectance near 633 nm missed the measured one by 4 percentage points in the median, but by 19 to 28 in copper, TiN and AuAl₂, and in an earlier test by 38 in VN."}, "notes": ["The spectrum is that of independent particles, without local fields or spin–orbit coupling. The free electrons' damping isn't calculated, but taken as 0.1 eV. The transitions between bands are smeared by 0.1 eV, and their lifetimes, which would smooth peaks and dips, are left out.", "A reflectance is a flat surface's at normal incidence, and the colour is that of its mirror reflection in daylight. They and ε are means over polarisations. The film is free-standing and has that mean ε, and the sunlight is AM1.5G. The sphere is far smaller than the wavelength, and a value for a range is a mean over photon energy.", "r²SCAN misplaces the f levels of La, so the transitions from or to them are unreliable.", "The lowest plasmon is taken as the first energy at which ε₁ rises through zero with an ε₂ under 2, or under 5 if that zero is sharp. The strongest peak of energy loss can lie far higher. Over 8 eV ε₁ often grazes zero, so the plasmon can be many eV wide, and another zero could have counted. Its energy hasn't been tested against measurement."], "values": {"unscreened_plasma_energy_of_free_electrons_eV": 3.19, "least_unscreened_plasma_energy_over_polarisations_eV": 2.66, "polarisation_of_plasmon_and_onset": "along b", "lowest_plasmon_eV": 10.93, "interband_onset_eV": null, "reflectance_percent": {"450 nm": 62, "550 nm": 64, "633 nm": 64, "650 nm": 64}, "permittivity_at_633_nm": {"ε1": -9.3, "ε2": 22}, "interband_ε2": {"0.5 eV": 60, "0.75 eV": 43, "1 eV": 31, "1.25 eV": 26, "1.5 eV": 28, "2 eV": 21, "3 eV": 7.2, "5 eV": 5.3}, "plasmonic_quality_−ε1/ε2_at_633_nm": 0.42, "colour_CIELAB": {"L*": 84, "a*": 0, "b*": 2, "C*": 2}, "sunlight_absorbed_by_an_opaque_piece_percent": 37, "daylight_through_a_10_nm_film_percent": 25, "width_of_hyperbolic_range_eV": 0.0, "absorption_of_a_small_sphere_in_water_um2_per_um3": {"400 to 700 nm": 21, "700 to 1350 nm": 5.0}, "mean_interband_ε2_from_800_to_2500_nm": 35}, "structure": {"cell": {"a": 8.284, "b": 4.455, "c": 10.528}, "sites": [["La", "2a", 0, 0, 0], ["La", "2b", 0.5, 0, 0.1154], ["Mg", "4c", 0.1919, 0, 0.7105], ["Mg", "4c", 0.3011, 0, 0.4029], ["Pd", "2a", 0, 0, 0.279], ["Au", "2b", 0.5, 0, 0.8271]], "relaxed_in": "r²SCAN", "starting_structure": "a calculated one from the Open Quantum Materials Database"}, "ground_state": {"method": "r²SCAN", "program": "dft", "energy_above_hull_meV_per_atom": 0, "magnetic_order": "none"}, "notes_on_the_results": {"notes": ["The free electrons' plasma energy is 3.19 eV (2.7 along a, 4.0 along b and 2.7 along c). The plasmon is given for light polarised along b, where the crystal conducts best. With the transitions between bands, the lowest plasmon lies at 10.93 eV, where that polarisation's ε₁ rises through zero and ε₂, with the free electrons' part, is 0.71.", "Up to 8 eV, the mean ε₂ of the transitions between bands has a local peak of 6.4 at 4.0 eV. For light polarised along b, the ε₂ of the transitions between bands is already over 1 at 0.3 eV, the lowest energy that is looked at, so no onset is given. A clear window, in which it stays under 1 just above the plasmon, is looked for only where the plasmon lies under 5 eV.", "At 633 nm, depending on the polarisation, it reflects 61% along a, 66% along b and 66% along c, a contrast of 5 points.", "Between 0.5 and 5 eV, a small sphere of it in water absorbs with its most prominent peak at 3.44 eV, where its cross-section for each volume is 71 μm² per μm³ and ε is −2.2 + 4.4i for the polarisation that absorbs most. By 5 eV that cross-section has risen further, to 86. The sphere's plasmon needs ε₁ near −3.5 and a small ε₂.", "From 0.39 eV to 1.68 eV, ε₁ is negative for one polarisation and positive for another, and that is the widest of several such stretches. But to count as hyperbolic it has to be larger in size than ε₂ in both, and no such range is 0.05 eV wide. Within that stretch it comes nearest at 1.32 eV, where ε is −1.7 + 23i along a, −8.8 + 25i along b and 10 + 30i along c."]}, "run_times": {"this_property": ["r²SCAN single point with independent-particle optics (8 atoms, 288 k-points, 84 empty bands): 33 min on 4 vCPUs (AMD EPYC)."]}}